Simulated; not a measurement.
{"series": "exchange with a surface group, as the site's atoms change (reaction: GeH₄(g) + Cl* → GeH₃* + HCl(g); crystal: Ge; face: (001)-2×1; cover of the other sites: Cl)", "what_changes": "the site's atoms", "about": "These values are gathered from the members' own records, and the series may have further members that aren't given here. A pair of members is compared in the methods that have both. The methods disagree on it if two put it in opposite orders, each by more than any stated margin, and it's otherwise too close to tell if one is within that margin. Signs are counted likewise. A percentage is null where the mean size is within the margin. Agreement between methods doesn't show that they're right.", "quantities": [{"quantity": "the barrier from the lowest earlier minimum on the surface to the saddle, in eV", "methods_and_checks": [{"for": ["at a surface Ge atom"], "about": "Plane-wave PAW DFT on slabs in the DFT code, with no zero-point terms. A learned potential proposed the structures, r²SCAN+rVV10 converged them, and any other method is a single point on those. This sort of step hasn't been checked against measurements. Where 17 of our saddles' energies from the gas were set against experiments, mostly for small molecules on silicon and metals, r²SCAN+rVV10 was off by 0.38 eV on average (70% of their mean size), and too low in 16. On the same structures the error was 0.30 eV (55%) in rev-vdW-DF2, 0.28 eV (51%) in RPBE. RPBE has no dispersion term, so can put a state that dispersion binds, as it does a large adsorbed molecule, far too high. The methods' agreement is therefore also counted without it."}, {"for": ["at a surface Sn atom next to Ge"], "about": "Plane-wave PAW DFT on slabs in the DFT code, with no zero-point terms. A learned potential proposed the structures, r²SCAN+rVV10 converged them, and any other method is a single point on those. This sort of step hasn't been checked against measurements. Where 17 of our saddles' energies from the gas were set against experiments, mostly for small molecules on silicon and metals, r²SCAN+rVV10 was off by 0.38 eV on average (70% of their mean size), and too low in 16. On the same structures the error was 0.30 eV (55%) in rev-vdW-DF2, 0.28 eV (51%) in RPBE. RPBE has no dispersion term, so can put a state that dispersion binds, as it does a large adsorbed molecule, far too high. The methods' agreement is therefore also counted without it. A value “on a cluster” is a hybrid's on the slab, corrected to the named method on a cluster that is cut from it, and so isn't independent of that hybrid's."}], "members": [{"member": "at a surface Ge atom", "r²SCAN+rVV10": 1.37, "HSE06-D3(BJ)": 1.38, "rev-vdW-DF2": 1.26, "RPBE": 1.86, "ωB97M-V": 1.52}, {"member": "at a surface Sn atom next to Ge", "r²SCAN+rVV10": 1.48, "CCSD(T) on a cluster": 1.69, "HSE06-D3(BJ)": 1.49, "rev-vdW-DF2": 1.33, "RPBE": 1.74, "ωB97M-V": 1.69}], "agreement": {"margin": 0.03, "all methods but RPBE and CCSD(T) on a cluster": {"on_each_member's_sign": {"agree": 2, "disagree": 0}, "on_each_pair's_order": {"agree": 1, "disagree": 0}}, "all methods": {"on_each_member's_sign": {"agree": 2, "disagree": 0}, "on_each_pair's_order": {"agree": 0, "disagree": 1}}, "HSE06-D3(BJ) against r²SCAN+rVV10": {"on_each_member's_sign": {"agree": 2, "disagree": 0}, "on_each_pair's_order": {"agree": 1, "disagree": 0}, "mean_difference": 0.01, "mean_absolute_difference_as_percent_of_the_mean_size": 0.7, "mean_absolute_difference_in_changes_between_members_as_percent_of_their_mean_size": 0.0}, "rev-vdW-DF2 against r²SCAN+rVV10": {"on_each_member's_sign": {"agree": 2, "disagree": 0}, "on_each_pair's_order": {"agree": 1, "disagree": 0}, "mean_difference": -0.13, "mean_absolute_difference_as_percent_of_the_mean_size": 9.1, "mean_absolute_difference_in_changes_between_members_as_percent_of_their_mean_size": 36.4}, "ωB97M-V against r²SCAN+rVV10": {"on_each_member's_sign": {"agree": 2, "disagree": 0}, "on_each_pair's_order": {"agree": 1, "disagree": 0}, "mean_difference": 0.18, "mean_absolute_difference_as_percent_of_the_mean_size": 12.6, "mean_absolute_difference_in_changes_between_members_as_percent_of_their_mean_size": 54.5}, "RPBE against r²SCAN+rVV10": {"on_each_member's_sign": {"agree": 2, "disagree": 0}, "on_each_pair's_order": {"agree": 0, "disagree": 1}, "mean_difference": 0.375, "mean_absolute_difference_as_percent_of_the_mean_size": 26.3, "mean_absolute_difference_in_changes_between_members_as_percent_of_their_mean_size": 209.1}}}, {"quantity": "the largest rise on the whole way from the reactants to the products, any desorption included, in eV", "methods_and_checks": [{"for": ["at a surface Ge atom"], "about": "Plane-wave PAW DFT on slabs in the DFT code, with no zero-point terms. A learned potential proposed the structures, r²SCAN+rVV10 converged them, and any other method is a single point on those. This sort of step hasn't been checked against measurements. Where 17 of our saddles' energies from the gas were set against experiments, mostly for small molecules on silicon and metals, r²SCAN+rVV10 was off by 0.38 eV on average (70% of their mean size), and too low in 16. On the same structures the error was 0.30 eV (55%) in rev-vdW-DF2, 0.28 eV (51%) in RPBE. RPBE has no dispersion term, so can put a state that dispersion binds, as it does a large adsorbed molecule, far too high. The methods' agreement is therefore also counted without it."}, {"for": ["at a surface Sn atom next to Ge"], "about": "Plane-wave PAW DFT on slabs in the DFT code, with no zero-point terms. A learned potential proposed the structures, r²SCAN+rVV10 converged them, and any other method is a single point on those. This sort of step hasn't been checked against measurements. Where 17 of our saddles' energies from the gas were set against experiments, mostly for small molecules on silicon and metals, r²SCAN+rVV10 was off by 0.38 eV on average (70% of their mean size), and too low in 16. On the same structures the error was 0.30 eV (55%) in rev-vdW-DF2, 0.28 eV (51%) in RPBE. RPBE has no dispersion term, so can put a state that dispersion binds, as it does a large adsorbed molecule, far too high. The methods' agreement is therefore also counted without it. A value “on a cluster” is a hybrid's on the slab, corrected to the named method on a cluster that is cut from it, and so isn't independent of that hybrid's."}], "members": [{"member": "at a surface Ge atom", "r²SCAN+rVV10": 1.37, "HSE06-D3(BJ)": 1.38, "rev-vdW-DF2": 1.26, "RPBE": 2.06, "ωB97M-V": 1.52}, {"member": "at a surface Sn atom next to Ge", "r²SCAN+rVV10": 1.48, "CCSD(T) on a cluster": 1.69, "HSE06-D3(BJ)": 1.49, "rev-vdW-DF2": 1.33, "RPBE": 2.07, "ωB97M-V": 1.69}], "agreement": {"margin": 0.03, "all methods but RPBE and CCSD(T) on a cluster": {"on_each_member's_sign": {"agree": 2, "disagree": 0}, "on_each_pair's_order": {"agree": 1, "disagree": 0}}, "all methods": {"on_each_member's_sign": {"agree": 2, "disagree": 0}, "on_each_pair's_order": {"agree": 0, "disagree": 0, "too_close_to_tell": 1}}, "HSE06-D3(BJ) against r²SCAN+rVV10": {"on_each_member's_sign": {"agree": 2, "disagree": 0}, "on_each_pair's_order": {"agree": 1, "disagree": 0}, "mean_difference": 0.01, "mean_absolute_difference_as_percent_of_the_mean_size": 0.7, "mean_absolute_difference_in_changes_between_members_as_percent_of_their_mean_size": 0.0}, "rev-vdW-DF2 against r²SCAN+rVV10": {"on_each_member's_sign": {"agree": 2, "disagree": 0}, "on_each_pair's_order": {"agree": 1, "disagree": 0}, "mean_difference": -0.13, "mean_absolute_difference_as_percent_of_the_mean_size": 9.1, "mean_absolute_difference_in_changes_between_members_as_percent_of_their_mean_size": 36.4}, "ωB97M-V against r²SCAN+rVV10": {"on_each_member's_sign": {"agree": 2, "disagree": 0}, "on_each_pair's_order": {"agree": 1, "disagree": 0}, "mean_difference": 0.18, "mean_absolute_difference_as_percent_of_the_mean_size": 12.6, "mean_absolute_difference_in_changes_between_members_as_percent_of_their_mean_size": 54.5}, "RPBE against r²SCAN+rVV10": {"on_each_member's_sign": {"agree": 2, "disagree": 0}, "on_each_pair's_order": {"agree": 0, "disagree": 0, "too_close_to_tell": 1}, "mean_difference": 0.64, "mean_absolute_difference_as_percent_of_the_mean_size": 44.9, "mean_absolute_difference_in_changes_between_members_as_percent_of_their_mean_size": 90.9}}}, {"quantity": "the saddle's energy from the gas, in eV", "methods_and_checks": [{"for": ["at a surface Ge atom"], "about": "Plane-wave PAW DFT on slabs in the DFT code, with no zero-point terms. A learned potential proposed the structures, r²SCAN+rVV10 converged them, and any other method is a single point on those. This sort of step hasn't been checked against measurements. Where 17 of our saddles' energies from the gas were set against experiments, mostly for small molecules on silicon and metals, r²SCAN+rVV10 was off by 0.38 eV on average (70% of their mean size), and too low in 16. On the same structures the error was 0.30 eV (55%) in rev-vdW-DF2, 0.28 eV (51%) in RPBE. RPBE has no dispersion term, so can put a state that dispersion binds, as it does a large adsorbed molecule, far too high. The methods' agreement is therefore also counted without it."}, {"for": ["at a surface Sn atom next to Ge"], "about": "Plane-wave PAW DFT on slabs in the DFT code, with no zero-point terms. A learned potential proposed the structures, r²SCAN+rVV10 converged them, and any other method is a single point on those. This sort of step hasn't been checked against measurements. Where 17 of our saddles' energies from the gas were set against experiments, mostly for small molecules on silicon and metals, r²SCAN+rVV10 was off by 0.38 eV on average (70% of their mean size), and too low in 16. On the same structures the error was 0.30 eV (55%) in rev-vdW-DF2, 0.28 eV (51%) in RPBE. RPBE has no dispersion term, so can put a state that dispersion binds, as it does a large adsorbed molecule, far too high. The methods' agreement is therefore also counted without it. A value “on a cluster” is a hybrid's on the slab, corrected to the named method on a cluster that is cut from it, and so isn't independent of that hybrid's."}], "members": [{"member": "at a surface Ge atom", "r²SCAN+rVV10": 1.25, "HSE06-D3(BJ)": 1.2, "rev-vdW-DF2": 1.15, "RPBE": 2.06, "ωB97M-V": 1.36}, {"member": "at a surface Sn atom next to Ge", "r²SCAN+rVV10": 1.31, "CCSD(T) on a cluster": 1.48, "HSE06-D3(BJ)": 1.26, "rev-vdW-DF2": 1.2, "RPBE": 2.07, "ωB97M-V": 1.45}], "agreement": {"margin": 0.03, "all methods but RPBE and CCSD(T) on a cluster": {"on_each_member's_sign": {"agree": 2, "disagree": 0}, "on_each_pair's_order": {"agree": 1, "disagree": 0}}, "all methods": {"on_each_member's_sign": {"agree": 2, "disagree": 0}, "on_each_pair's_order": {"agree": 0, "disagree": 0, "too_close_to_tell": 1}}, "HSE06-D3(BJ) against r²SCAN+rVV10": {"on_each_member's_sign": {"agree": 2, "disagree": 0}, "on_each_pair's_order": {"agree": 1, "disagree": 0}, "mean_difference": -0.05, "mean_absolute_difference_as_percent_of_the_mean_size": 3.9, "mean_absolute_difference_in_changes_between_members_as_percent_of_their_mean_size": 0.0}, "rev-vdW-DF2 against r²SCAN+rVV10": {"on_each_member's_sign": {"agree": 2, "disagree": 0}, "on_each_pair's_order": {"agree": 1, "disagree": 0}, "mean_difference": -0.105, "mean_absolute_difference_as_percent_of_the_mean_size": 8.2, "mean_absolute_difference_in_changes_between_members_as_percent_of_their_mean_size": 16.7}, "ωB97M-V against r²SCAN+rVV10": {"on_each_member's_sign": {"agree": 2, "disagree": 0}, "on_each_pair's_order": {"agree": 1, "disagree": 0}, "mean_difference": 0.125, "mean_absolute_difference_as_percent_of_the_mean_size": 9.8, "mean_absolute_difference_in_changes_between_members_as_percent_of_their_mean_size": 50.0}, "RPBE against r²SCAN+rVV10": {"on_each_member's_sign": {"agree": 2, "disagree": 0}, "on_each_pair's_order": {"agree": 0, "disagree": 0, "too_close_to_tell": 1}, "mean_difference": 0.785, "mean_absolute_difference_as_percent_of_the_mean_size": 61.3, "mean_absolute_difference_in_changes_between_members_as_percent_of_their_mean_size": 83.3}}}, {"quantity": "the adsorption energy, in eV", "methods_and_checks": [{"for": ["at a surface Ge atom"], "about": "Plane-wave PAW DFT on slabs in the DFT code, with no zero-point terms. A learned potential proposed the structures, r²SCAN+rVV10 converged them, and any other method is a single point on those. This sort of step hasn't been checked against measurements. Where 17 of our saddles' energies from the gas were set against experiments, mostly for small molecules on silicon and metals, r²SCAN+rVV10 was off by 0.38 eV on average (70% of their mean size), and too low in 16. On the same structures the error was 0.30 eV (55%) in rev-vdW-DF2, 0.28 eV (51%) in RPBE. RPBE has no dispersion term, so can put a state that dispersion binds, as it does a large adsorbed molecule, far too high. The methods' agreement is therefore also counted without it."}, {"for": ["at a surface Sn atom next to Ge"], "about": "Plane-wave PAW DFT on slabs in the DFT code, with no zero-point terms. A learned potential proposed the structures, r²SCAN+rVV10 converged them, and any other method is a single point on those. This sort of step hasn't been checked against measurements. Where 17 of our saddles' energies from the gas were set against experiments, mostly for small molecules on silicon and metals, r²SCAN+rVV10 was off by 0.38 eV on average (70% of their mean size), and too low in 16. On the same structures the error was 0.30 eV (55%) in rev-vdW-DF2, 0.28 eV (51%) in RPBE. RPBE has no dispersion term, so can put a state that dispersion binds, as it does a large adsorbed molecule, far too high. The methods' agreement is therefore also counted without it. A value “on a cluster” is a hybrid's on the slab, corrected to the named method on a cluster that is cut from it, and so isn't independent of that hybrid's."}], "members": [{"member": "at a surface Ge atom", "r²SCAN+rVV10": -0.12, "HSE06-D3(BJ)": -0.18, "rev-vdW-DF2": -0.11, "RPBE": 0.2, "ωB97M-V": -0.16}, {"member": "at a surface Sn atom next to Ge", "r²SCAN+rVV10": -0.17, "CCSD(T) on a cluster": -0.22, "HSE06-D3(BJ)": -0.23, "rev-vdW-DF2": -0.13, "RPBE": 0.33, "ωB97M-V": -0.24}], "agreement": {"margin": 0.03, "all methods but RPBE and CCSD(T) on a cluster": {"on_each_member's_sign": {"agree": 2, "disagree": 0}, "on_each_pair's_order": {"agree": 0, "disagree": 0, "too_close_to_tell": 1}}, "all methods": {"on_each_member's_sign": {"agree": 0, "disagree": 2}, "on_each_pair's_order": {"agree": 0, "disagree": 1}}, "HSE06-D3(BJ) against r²SCAN+rVV10": {"on_each_member's_sign": {"agree": 2, "disagree": 0}, "on_each_pair's_order": {"agree": 1, "disagree": 0}, "mean_difference": -0.06, "mean_absolute_difference_as_percent_of_the_mean_size": 41.4, "mean_absolute_difference_in_changes_between_members_as_percent_of_their_mean_size": 0.0}, "rev-vdW-DF2 against r²SCAN+rVV10": {"on_each_member's_sign": {"agree": 2, "disagree": 0}, "on_each_pair's_order": {"agree": 0, "disagree": 0, "too_close_to_tell": 1}, "mean_difference": 0.025, "mean_absolute_difference_as_percent_of_the_mean_size": 17.2, "mean_absolute_difference_in_changes_between_members_as_percent_of_their_mean_size": 60.0}, "ωB97M-V against r²SCAN+rVV10": {"on_each_member's_sign": {"agree": 2, "disagree": 0}, "on_each_pair's_order": {"agree": 1, "disagree": 0}, "mean_difference": -0.055, "mean_absolute_difference_as_percent_of_the_mean_size": 37.9, "mean_absolute_difference_in_changes_between_members_as_percent_of_their_mean_size": 60.0}, "RPBE against r²SCAN+rVV10": {"on_each_member's_sign": {"agree": 0, "disagree": 2}, "on_each_pair's_order": {"agree": 0, "disagree": 1}, "mean_difference": 0.41, "mean_absolute_difference_as_percent_of_the_mean_size": 282.8, "mean_absolute_difference_in_changes_between_members_as_percent_of_their_mean_size": 360.0}}}, {"quantity": "the reaction energy, in eV", "methods_and_checks": [{"for": ["at a surface Ge atom"], "about": "Plane-wave PAW DFT on slabs in the DFT code, with no zero-point terms. A learned potential proposed the structures, r²SCAN+rVV10 converged them, and any other method is a single point on those. This sort of step hasn't been checked against measurements. Where 17 of our saddles' energies from the gas were set against experiments, mostly for small molecules on silicon and metals, r²SCAN+rVV10 was off by 0.38 eV on average (70% of their mean size), and too low in 16. On the same structures the error was 0.30 eV (55%) in rev-vdW-DF2, 0.28 eV (51%) in RPBE. RPBE has no dispersion term, so can put a state that dispersion binds, as it does a large adsorbed molecule, far too high. The methods' agreement is therefore also counted without it."}, {"for": ["at a surface Sn atom next to Ge"], "about": "Plane-wave PAW DFT on slabs in the DFT code, with no zero-point terms. A learned potential proposed the structures, r²SCAN+rVV10 converged them, and any other method is a single point on those. This sort of step hasn't been checked against measurements. Where 17 of our saddles' energies from the gas were set against experiments, mostly for small molecules on silicon and metals, r²SCAN+rVV10 was off by 0.38 eV on average (70% of their mean size), and too low in 16. On the same structures the error was 0.30 eV (55%) in rev-vdW-DF2, 0.28 eV (51%) in RPBE. RPBE has no dispersion term, so can put a state that dispersion binds, as it does a large adsorbed molecule, far too high. The methods' agreement is therefore also counted without it. A value “on a cluster” is a hybrid's on the slab, corrected to the named method on a cluster that is cut from it, and so isn't independent of that hybrid's."}], "members": [{"member": "at a surface Ge atom", "r²SCAN+rVV10": 0.02, "HSE06-D3(BJ)": -0.12, "rev-vdW-DF2": 0.0, "RPBE": 0.14, "ωB97M-V": -0.06}, {"member": "at a surface Sn atom next to Ge", "r²SCAN+rVV10": 0.05, "CCSD(T) on a cluster": -0.09, "HSE06-D3(BJ)": -0.1, "rev-vdW-DF2": -0.01, "RPBE": 0.1, "ωB97M-V": -0.05}], "agreement": {"margin": 0.03, "all methods but RPBE and CCSD(T) on a cluster": {"on_each_member's_sign": {"agree": 0, "disagree": 1, "too_close_to_tell": 1}, "on_each_pair's_order": {"agree": 0, "disagree": 0, "too_close_to_tell": 1}}, "all methods": {"on_each_member's_sign": {"agree": 0, "disagree": 2}, "on_each_pair's_order": {"agree": 0, "disagree": 0, "too_close_to_tell": 1}}, "HSE06-D3(BJ) against r²SCAN+rVV10": {"on_each_member's_sign": {"agree": 0, "disagree": 1, "too_close_to_tell": 1}, "on_each_pair's_order": {"agree": 0, "disagree": 0, "too_close_to_tell": 1}, "mean_difference": -0.145, "mean_absolute_difference_as_percent_of_the_mean_size": 414.3, "mean_absolute_difference_in_changes_between_members_as_percent_of_their_mean_size": 33.3}, "rev-vdW-DF2 against r²SCAN+rVV10": {"on_each_member's_sign": {"agree": 0, "disagree": 0, "too_close_to_tell": 2}, "on_each_pair's_order": {"agree": 0, "disagree": 0, "too_close_to_tell": 1}, "mean_difference": -0.04, "mean_absolute_difference_as_percent_of_the_mean_size": 114.3, "mean_absolute_difference_in_changes_between_members_as_percent_of_their_mean_size": 133.3}, "ωB97M-V against r²SCAN+rVV10": {"on_each_member's_sign": {"agree": 0, "disagree": 1, "too_close_to_tell": 1}, "on_each_pair's_order": {"agree": 0, "disagree": 0, "too_close_to_tell": 1}, "mean_difference": -0.09, "mean_absolute_difference_as_percent_of_the_mean_size": 257.1, "mean_absolute_difference_in_changes_between_members_as_percent_of_their_mean_size": 66.7}, "RPBE against r²SCAN+rVV10": {"on_each_member's_sign": {"agree": 1, "disagree": 0, "too_close_to_tell": 1}, "on_each_pair's_order": {"agree": 0, "disagree": 0, "too_close_to_tell": 1}, "mean_difference": 0.085, "mean_absolute_difference_as_percent_of_the_mean_size": 242.9, "mean_absolute_difference_in_changes_between_members_as_percent_of_their_mean_size": 233.3}}}]}